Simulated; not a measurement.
{"formula": "Li2Ni2PtO6", "space_group": "C2/m", "property": "electric field gradients and quadrupole couplings", "method": {"name": "r²SCAN+U (U = 2.4 eV on Ni)", "program": "our DFT code", "known_error": "In our tests on 74 crystals, none a known magnet or with a U, 83 quadrupole couplings lay typically 10% from the measured ones, but small ones can be far off, and in four salts with nearly degenerate d orbitals Fe's Mössbauer splittings were mostly 1.6 to 3 times too large."}, "notes": ["The gradients are for atoms at rest. Vzz is the tensor's principal value of largest size. A coupling is the size of eQVzz/h, for the isotope's tabulated quadrupole moment Q (Stone, IAEA, INDC(NDS)-0833, 2021). A site's number counts its element's sites in the structure's order.", "Spin–orbit coupling is left out, which can move the gradients at and beside Pt. In our tests it moved some heavy elements' by next to nothing, and Bi's in Bi₂Se₃ by over half.", "The gradient at Ni is less sure than the known error says. In our repeats of gradients over 0.3 × 10²¹ V/m² that passed our other checks, our DFT code's and VASP's sizes differed by over a quarter at 17 of 48 sites of Ni and 12 of 44 of Ir, against 4% of all others.", "The gradients are those of the magnetic state, whose order, uneven filling of the orbitals or slight distortion can give a site a gradient or an asymmetry that the structure's symmetry forbids. Where it makes a site's atoms differ, the largest is given. An NQR line leaves out the hyperfine field of that order, which would split it.", "The remaining notes are on the crystal's structure and ground state.", "In our tests on oxides, the gap in r²SCAN with a U missed measured ones by 0.5 eV on average, and was about as often too wide as too narrow.", "r²SCAN+U can choose the wrong magnetic order, or give one to a crystal that really has none."], "caution": "The crystal's structure or ground state is in some doubt; see the notes after the results.", "structure": {"cell": {"a": 5.216, "b": 8.655, "c": 5.115, "beta": 110.13}, "sites": [["Li", "4g", 0, 0.1885, 0], ["Ni", "4h", 0, 0.3366, 0.5], ["Pt", "2c", 0, 0, 0.5], ["O", "4i", 0.267, 0, 0.2979], ["O", "8j", 0.2169, 0.179, 0.7204]], "relaxed_in": "r²SCAN+U (U = 2.4 eV on Ni)", "starting_structure": "a calculated one from the Alexandria database"}, "values": {"sites": {"Li": {"Vzz_1e21_V_per_m2": -0.101, "asymmetry": 0.16, "Vzz_axis": "at 77° to its shortest bond (to O)", "isotope": "7Li", "quadrupole_coupling_size_MHz": 0.097, "highest_NQR_line_MHz": 0.049}, "Ni": {"Vzz_1e21_V_per_m2": -3.4, "asymmetry": 0.38, "isotope": "61Ni", "quadrupole_coupling_size_MHz": 13.3, "highest_NQR_line_MHz": 6.83}, "Pt": {"Vzz_1e21_V_per_m2": null}, "O1": {"Vzz_1e21_V_per_m2": 5.17, "asymmetry": 0.76, "isotope": "17O", "quadrupole_coupling_size_MHz": 3.2, "highest_NQR_line_MHz": 0.88}, "O2": {"Vzz_1e21_V_per_m2": -8.07, "asymmetry": 0.75, "isotope": "17O", "quadrupole_coupling_size_MHz": 4.99, "highest_NQR_line_MHz": 1.38}}}, "ground_state": {"method": "r²SCAN+U", "program": "our DFT code", "energy_above_hull_meV_per_atom": 47, "magnetic_order": "antiferromagnetic"}, "notes_on_the_results": {"notes": ["In 10²¹ V/m², Vzz comes out as +4.24 (asymmetry 0.30) at Pt. That isn't given as a value, since it's what is left of large parts that cancel, on which our codes have disagreed.", "The remaining notes are on the crystal's structure and ground state.", "In rougher runs, whose k-points may differ, another magnetic order lies only 0.8 meV per Ni above the one that is given, and has a gap in r²SCAN+U that is about 0.5 eV wider.", "The electrons with a U may settle in several states, and this is the lowest that a search found in this cell."]}, "run_times": {"this_property": ["Our DFT code, r²SCAN+U single point with electric field gradients (22 atoms, 384 k-points, spin-polarised): 23 s on 16 vCPUs (AMD EPYC)."]}}